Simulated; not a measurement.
{"formula": "Hf3TiC2Sb2", "space_group": "P3m1", "property": "optical response and colour of a metal", "method": {"name": "r²SCAN", "program": "dft", "known_error": "In our tests on 21 metals, its reflectance near 633 nm missed the measured one by 4 percentage points in the median, but by 19 to 28 in copper, TiN and AuAl₂, and in an earlier test by 38 in VN."}, "notes": ["The spectrum is that of independent particles, without local fields or spin–orbit coupling. The free electrons' damping isn't calculated, but taken as 0.1 eV. The transitions between bands are smeared by 0.1 eV, and their lifetimes, which would smooth peaks and dips, are left out.", "A reflectance is a flat surface's at normal incidence, and the colour is that of its mirror reflection in daylight. They and ε are means over polarisations. The film is free-standing and has that mean ε, and the sunlight is AM1.5G. The sphere is far smaller than the wavelength, and a value for a range is a mean over photon energy.", "The lowest plasmon is taken as the first energy at which ε₁ rises through zero with an ε₂ under 2, or under 5 if that zero is sharp. The strongest peak of energy loss can lie far higher. Over 8 eV ε₁ often grazes zero, so the plasmon can be many eV wide, and another zero could have counted. Its energy hasn't been tested against measurement."], "values": {"unscreened_plasma_energy_of_free_electrons_eV": 4.8, "least_unscreened_plasma_energy_over_polarisations_eV": 3.58, "polarisation_of_plasmon_and_onset": "across c", "lowest_plasmon_eV": 19.34, "interband_onset_eV": null, "reflectance_percent": {"450 nm": 43, "550 nm": 53, "633 nm": 56, "650 nm": 58}, "permittivity_at_633_nm": {"ε1": -5.0, "ε2": 16}, "interband_ε2": {"0.5 eV": 42, "0.75 eV": 34, "1 eV": 28, "1.25 eV": 25, "1.5 eV": 25, "2 eV": 15, "3 eV": 11, "5 eV": 12}, "plasmonic_quality_−ε1/ε2_at_633_nm": 0.31, "colour_CIELAB": {"L*": 77, "a*": -1, "b*": 9, "C*": 10}, "sunlight_absorbed_by_an_opaque_piece_percent": 43, "daylight_through_a_10_nm_film_percent": 30, "width_of_hyperbolic_range_eV": 0.0, "absorption_of_a_small_sphere_in_water_um2_per_um3": {"400 to 700 nm": 18, "700 to 1350 nm": 5.3}, "mean_interband_ε2_from_800_to_2500_nm": 30}, "structure": {"cell": {"a": 3.379, "c": 13.543}, "sites": [["Hf", "1a", 0, 0, 0], ["Hf", "1a", 0, 0, 0.3339], ["Hf", "1b", "1/3", "2/3", 0.5118], ["Ti", "1b", "1/3", "2/3", 0.8334], ["C", "1c", "2/3", "1/3", 0.4228], ["C", "1c", "2/3", "1/3", 0.9124], ["Sb", "1a", 0, 0, 0.6789], ["Sb", "1b", "1/3", "2/3", 0.1672]], "relaxed_in": "r²SCAN", "starting_structure": "a calculated one from the Open Quantum Materials Database"}, "ground_state": {"method": "r²SCAN", "program": "dft", "energy_above_hull_meV_per_atom": 36, "magnetic_order": "none"}, "notes_on_the_results": {"notes": ["The free electrons' plasma energy is 4.80 eV (5.3 across c and 3.6 along c). The plasmon is given for light polarised across c, where the crystal conducts best. That polarisation's ε₁ first rises through zero at 2.73 eV, but with an ε₂ of 10 that is too damped to count as a plasmon. The lowest zero that is sharp, or has little loss, is the plasmon at 19.34 eV.", "For light polarised across c, the ε₂ of the transitions between bands is already over 1 at 0.3 eV, the lowest energy that is looked at, so no onset is given. A clear window, in which it stays under 1 just above the plasmon, is looked for only where the plasmon lies under 5 eV.", "At 633 nm, by axis, ε is −8.2 + 18i across c and 1.6 + 12i along c. Depending on the polarisation, it reflects 62% across c and 42% along c, a contrast of 20 points.", "The absorption of a small sphere of it in water has no strong, clear peak between 0.5 and 5 eV, but rises to 45 μm² per μm³ by 5 eV. The sphere's plasmon needs ε₁ near −3.5 and a small ε₂.", "From 1.92 eV to 2.73 eV, ε₁ is negative for one polarisation and positive for another, and that is the widest of several such stretches. But to count as hyperbolic it has to be larger in size than ε₂ in both, and no such range is 0.05 eV wide. Within that stretch it comes nearest at 2.28 eV, where ε is −6.2 + 14i across c and 6.1 + 13i along c."]}, "run_times": {"this_property": ["r²SCAN single point with independent-particle optics (8 atoms, 676 k-points, 127 bands, k·p interpolation between the k-points): 2.2 min on 4 vCPUs (AMD EPYC)."]}}